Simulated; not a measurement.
{"formula": "LiAc2IrO6", "space_group": "P2_1/c", "property": "relaxed structure and formation energy", "method": {"name": "r²SCAN", "program": "dft", "known_error": "On oxides and halides in our tests, it missed measured formation enthalpies by 0.07 eV per atom and volumes by 1% on average."}, "notes": ["A learned potential took the relaxation's first steps, and DFT finished it. No distortion of lower symmetry was looked for, except any that an order of spins or orbitals brings, so the crystal may be unstable against one.", "The values with spin–orbit coupling rest on a further run, with no atom moved and the spins started along c. All the others leave it out.", "The hull is built from a list of measured and predicted phases of these elements, in the same method. Most of those were relaxed by a learned potential and then loosely by DFT, which in a few left the potential's cell as it was.", "In our tests the cohesive energies of 22 transition metals missed by 0.4 eV per atom on average, and a compound carries its elements' errors in proportion.", "A label such as O1 counts that element's sites, in the structure's order.", "The formation energy is relative to bcc Li, fcc Ac, fcc Ir and O₂ molecules.", "Our list of phases has no other structure of this formula, so none was compared.", "Actinium has no stable isotope, so this crystal is radioactive.", "Its two gaps alone don't show whether spin–orbit coupling has inverted the bands.", "Without a U, r²SCAN can turn an insulating oxide or halide with moments into a metal.", "The magnetic orders were compared without spin–orbit coupling, which is strong on Ir, and can change which is lowest.", "r²SCAN can give a metal moments that are too large, or that the real one lacks, and can choose the wrong order."], "caution": "Some of these results are doubtful; see the notes after them.", "structure": {"cell": {"a": 5.692, "b": 5.597, "c": 9.838, "beta": 125.63}, "sites": [["Li", "2a", 0, 0, 0], ["Ac", "4e", 0.2513, 0.0201, 0.7487], ["Ir", "2d", 0.5, 0, 0.5], ["O", "4e", 0.2017, -0.0021, 0.2566], ["O", "4e", 0.2637, 0.7226, 0.0297], ["O", "4e", 0.3087, 0.2367, 0.0292]], "relaxed_in": "r²SCAN", "before_relaxation": {"source": "a guess, made by putting other elements into another crystal's structure, and relaxing or resizing it with learned potentials", "space_group": "P2_1/c", "cell": {"a": 5.652, "b": 5.627, "c": 9.752, "beta": 125.27}, "sites": [["Li", "2a", 0, 0, 0], ["Ac", "4e", 0.2538, 0.0274, 0.7498], ["Ir", "2d", 0.5, 0, 0.5], ["O", "4e", 0.1962, 0.0034, 0.2568], ["O", "4e", 0.2618, 0.7152, 0.0327], ["O", "4e", 0.3174, 0.2278, 0.0317]]}}, "values": {"formation_energy_eV_per_atom": -2.586, "energy_above_hull_meV_per_atom": 0, "cohesive_energy_eV_per_atom": 5.87, "band_gap_eV": 0.0, "states_at_fermi_level_per_eV_per_atom": 0.15, "unenhanced_sommerfeld_coefficient_mJ_per_K2_per_mol_of_atoms": 0.36, "density_g_per_cm3": 9.77, "volume_Å3_per_atom": 12.74, "magnetic_order": "ferromagnetic", "kind_of_order_is_decided_in_this_method": true, "net_moment_μB_per_formula_unit": 2.0, "formation_energy_with_spin_orbit_eV_per_atom": -2.595, "band_gap_with_spin_orbit_eV": 0.08, "dimensions_of_bonding": 3, "is_polar": false, "nearest_neighbours_Å": {"Ir–O": 1.95, "Li–O": 2.06, "Ac–O": 2.55}, "neighbours": {"Li": "6 O (2 at 2.06 and 4 at 2.08 Å) [LiO₆ octahedron]", "Ac": "12 O at 2.55 to 3.19 Å [distorted AcO₁₂ cuboctahedron]", "Ir": "6 O (2 at 1.95, 2 at 1.97 and 2 at 1.98 Å) [IrO₆ octahedron]", "O1": "1 Ir at 1.97 Å, 1 Li at 2.08 Å and 4 Ac at 2.55 to 3.15 Å", "O2": "1 Ir at 1.98 Å, 1 Li at 2.06 Å and 3 Ac (1 at 2.58, 1 at 2.73 and 1 at 2.83 Å)", "O3": "1 Ir at 1.95 Å, 1 Li at 2.08 Å and 4 Ac at 2.60 to 3.16 Å"}, "shortest_distances_of_other_pairs_Å": {"Li–Ac": 3.34, "Ac–Ir": 3.35, "Ac–Ac": 3.97, "Li–Ir": 3.99}, "lowest_mixture_of_other_formulas": [{"formula": "Ac5Ir2O12", "space_group": "C2/m", "share_of_atoms": 0.633, "formation_energy_eV_per_atom": -2.765, "structure_is_from": "Alexandria"}, {"formula": "Li4IrO5", "space_group": "P-1", "share_of_atoms": 0.25, "formation_energy_eV_per_atom": -1.69, "structure_is_by_analogy": true}, {"formula": "Ac2IrO6", "space_group": "P2_1/c", "share_of_atoms": 0.075, "formation_energy_eV_per_atom": -2.481, "structure_is_from": "Alexandria"}, {"formula": "Ac2O3", "space_group": "P-3m1", "share_of_atoms": 0.042, "formation_energy_eV_per_atom": -3.6, "structure_is_from": "the Materials Project"}], "energy_above_that_mixture_meV_per_atom": -77}, "notes_on_the_results": {"notes": ["The states at the Fermi level are averaged over about 0.1 eV. Its bands overlap so little that this average may be what gives it most of them, so they and the Sommerfeld coefficient are only rough.", "Through its 6 O, Li shares faces with 8 Ac, and corners with 6 Ir. Through its 12 O, Ac shares faces with 4 Li, 6 Ac and 4 Ir, and corners with 12 Ac. Through its 6 O, Ir shares faces with 8 Ac, and corners with 6 Li.", "The relaxed crystal is itself among the listed phases, one built by analogy with a form of LiLa₂IrO₆.", "Any gap is under 0.05 eV, as the valence and conduction bands touch or nearly do.", "By the formula's charges, its Ir has four 5d electrons, and in an octahedron spin–orbit coupling usually leaves such an ion with no moment (J = 0). So the real crystal may well have no moments on Ir, and no order of them. In our tests K₂OsBr₆ and Ba₂YIrO₆ kept their moments even with the coupling, though both are really non-magnetic (Warzanowski et al., doi:10.1103/PhysRevB.108.125120, 2023; and Hammerath et al., arXiv:1707.06027, 2017)."]}, "run_times": {"relaxation_and_ground_state": ["The learned potential PET-MAD, first guess at the structure, which DFT may not use (20 atoms): 17 s on 4 vCPUs (AMD EPYC).", "r²SCAN single point, 2 runs (20 atoms): 23 s (72 k-points, light settings) and 1.7 min (36 k-points, spin-polarised) on 4 vCPUs (Intel Xeon).", "r²SCAN single point, 18 runs (spin-polarised): from 24 s (20 atoms, 72 k-points, light settings) to 45 min (40 atoms, 256 k-points) on 16 vCPUs (Intel Xeon), summing to 83 min.", "r²SCAN single point (80 atoms, 128 k-points, spin-polarised): 25 min on 32 vCPUs (Intel Xeon).", "r²SCAN relaxation, 5 runs (spin-polarised): from 7.7 min (20 atoms, 150 k-points, 9 steps) to 36 min (80 atoms, 18 k-points, 9 steps) on 16 vCPUs (Intel Xeon), summing to 75 min.", "r²SCAN single point with band energies, 4 runs (20 atoms, 512 k-points, spin-polarised): from 2.4 min (bands at 10 k-points) to 4.1 min (bands at 266 k-points) on 16 vCPUs (Intel Xeon), summing to 12 min.", "r²SCAN single point with density of states (20 atoms, 80 k-points, 640-point k-mesh for the density of states, spin-polarised): 84 s on 16 vCPUs (Intel Xeon).", "r²SCAN+SOC single point with density of states (20 atoms, 80 k-points, 640-point k-mesh for the density of states): 16 min on 16 vCPUs (Intel Xeon).", "r²SCAN+SOC single point with band energies, 2 runs (20 atoms, 80 k-points): 5.0 min (bands at 18 k-points) and 8.9 min (with a search for the band edges over many further k-points) on 16 vCPUs.", "Together these used 67 vCPU-hours."]}}